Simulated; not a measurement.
{"formula": "C14H13AgF6N5P", "space_group": "P-1", "property": "band gap", "method": {"name": "HSE06, without phonons or spin–orbit coupling, but for the values that name the coupling", "program": "dft", "known_error": "In our tests on 80 compounds of Cu or Ag, HSE06 missed the measured gap by 0.35 eV on average, and was usually too narrow."}, "notes": ["Coordinates of k are in the reciprocal axes of the conventional cell."], "values": {"band_gap_eV": 3.12, "gap_type": "indirect, but nearly direct", "valence_top_at": "zone-boundary point k = (0, 0, 0.5)", "conduction_bottom_at": "Γ", "least_direct_gap_eV": 3.14, "least_direct_gap_at": "zone-boundary point k = (0, 0.5, 0)", "band_gap_with_spin_orbit_eV": 3.1}, "structure": {"cell": {"a": 7.744, "b": 10.187, "c": 11.397, "alpha": 75.28, "beta": 70.71, "gamma": 80.02}, "sites": [["Ag", "2i", 0.1849, 0.4195, 0.5037], ["C", "2i", 0.0474, 0.3452, 0.0844], ["C", "2i", 0.0915, 0.2761, 0.2005], ["C", "2i", 0.1089, 0.1341, 0.2365], ["C", "2i", 0.1152, 0.3504, 0.2805], ["C", "2i", 0.1443, 0.0732, 0.3507], ["C", "2i", 0.1619, 0.1546, 0.4258], ["C", "2i", 0.1656, 0.7245, 0.2247], ["C", "2i", 0.2106, 0.8102, 0.0992], ["C", "2i", 0.3173, 0.6693, 0.5397], ["C", "2i", 0.3343, 0.4802, 0.6986], ["C", "2i", 0.3793, 0.7492, 0.5966], ["C", "2i", 0.3994, 0.5527, 0.7613], ["C", "2i", 0.4191, 0.6913, 0.7097], ["C", "2i", 0.4387, 0.4806, 0.8782], ["P", "2i", 0.3561, 0.0646, 0.7859], ["N", "2i", 0.022, 0.4763, 0.0561], ["N", "2i", 0.1303, 0.6554, 0.3254], ["N", "2i", 0.1483, 0.2916, 0.3905], ["N", "2i", 0.2926, 0.5372, 0.5908], ["N", "2i", 0.4853, 0.5435, 0.946], ["H", "2i", 0.0347, 0.2834, 0.0227], ["H", "2i", 0.0945, 0.0736, 0.1753], ["H", "2i", 0.0862, 0.8687, 0.0816], ["H", "2i", 0.106, 0.4605, 0.2546], ["H", "2i", 0.162, 0.9634, 0.3806], ["H", "2i", 0.1908, 0.1116, 0.5156], ["H", "2i", 0.2739, 0.7475, 0.0282], ["H", "2i", 0.2854, 0.7104, 0.451], ["H", "2i", 0.3088, 0.8797, 0.0905], ["H", "2i", 0.314, 0.3734, 0.7368], ["H", "2i", 0.397, 0.8552, 0.5519], ["H", "2i", 0.4255, 0.3709, 0.908], ["H", "2i", 0.4656, 0.7512, 0.7576], ["F", "2i", 0.1975, 0.9626, 0.828], ["F", "2i", 0.2318, 0.1815, 0.7139], ["F", "2i", 0.259, 0.122, 0.9151], ["F", "2i", 0.4512, 0.01, 0.6555], ["F", "2i", 0.4792, 0.9489, 0.8568], ["F", "2i", 0.4862, 0.8321, 0.2563]], "relaxed_in": "r²SCAN+rVV10", "starting_structure": "a measured one from the Crystallography Open Database"}, "ground_state": {"method": "r²SCAN+rVV10", "program": "dft", "energy_above_hull_meV_per_atom": 258, "band_gap_eV": 2.08, "magnetic_order": "none"}, "notes_on_the_results": {"notes": ["At their nearest, the two edges' k-points lie 0.30 Å⁻¹ apart.", "The gap with spin–orbit coupling is HSE06's, less the 0.02 eV that the coupling takes from the gap in r²SCAN on this structure."]}, "run_times": {"this_property": ["HSE06 single point with band energies (80 atoms, 12 k-points, bands at 6 k-points): 79 s on 32 vCPUs (AMD EPYC).", "r²SCAN single point, 2 runs (80 atoms): 11 s (12 k-points) and 29 s (60 k-points) on 16 vCPUs (AMD EPYC).", "r²SCAN single point with band energies, 2 runs (80 atoms, 12 k-points): 22 s (bands at 29 k-points) and 41 s (bands at 83 k-points) on 16 vCPUs (AMD EPYC).", "r²SCAN+SOC single point with band energies (80 atoms, 12 k-points, with a search for the band edges over many further k-points): 54 s on 16 vCPUs (AMD EPYC).", "Together these used 84 vCPU-minutes.", "Of these, the runs added for a study of the band edges with spin–orbit coupling (methods run: r²SCAN, r²SCAN+SOC) used 42 vCPU-minutes.", "A calculation may also rest on runs that weren't added for it."]}}